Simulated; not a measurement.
{"formula": "Tl2HCl3", "space_group": "P-1", "property": "effective masses", "method": {"name": "r²SCAN+rVV10 without spin–orbit coupling or phonons, as the bare bands' conductivity masses, averaged over each edge's carriers at 300 K", "program": "The DFT code and BoltzTraP2 26.3.1", "known_error": "Without spin–orbit coupling, masses in compounds of Tl, Pb, Bi, Po or At can be far off, and in our tests on two lead chalcogenides were about four times the measured ones or more."}, "notes": ["A carrier's mass is the harmonic mean over directions.", "The distance to the next band is the least at one k-point, among the states within 0.1 eV of the edge.", "Spin–orbit coupling on its heavy atoms can change the masses markedly.", "Coordinates of k are in the reciprocal axes of the conventional cell.", "The remaining notes are on the crystal's structure and ground state.", "Without spin–orbit coupling, the gap in r²SCAN+rVV10 of a halide of Tl or Pb is typically about 10% too narrow.", "With spin–orbit coupling a gap in r²SCAN+rVV10 is usually too narrow, so it needn't be nearer the real one than the gap without."], "caution": "The crystal's structure or ground state is in some doubt; see the notes after the results.", "values": {"electron_mass_mₑ": 0.61, "electron_masses_by_direction_mₑ": {"at 5° from b": 0.43, "at 29° from [101]": 0.55, "at 12° from [10−1]": 1.3}, "electron_density_of_states_mass_mₑ": 1.1, "effective_density_of_conduction_states_at_300_K_per_cm3": 2.9e+19, "conduction_bottom_at": "zone-boundary point k = (0.5, 0.5, 0)", "distance_to_the_next_conduction_band_eV": 0.02, "hole_mass_mₑ": 1.4, "hole_masses_by_direction_mₑ": {"along b": 0.59, "at 24° from the normal to the bc plane": 2.8, "at 4° from [10−1]": 14}, "hole_density_of_states_mass_mₑ": 3.4, "effective_density_of_valence_states_at_300_K_per_cm3": 1.5e+20, "valence_top_at": "near k = (0.27, 0.5, −0.54)", "distance_to_the_next_valence_band_eV": 0.02}, "structure": {"cell": {"a": 5.271, "b": 6.517, "c": 10.647, "alpha": 93, "beta": 113.85, "gamma": 86.91}, "sites": [["Tl", "2i", 0.1293, 0.2741, 0.3976], ["Tl", "2i", 0.1913, 0.271, 0.936], ["H", "2i", 0.3669, 0.6583, 0.3218], ["Cl", "2i", 0.195, 0.8056, 0.4098], ["Cl", "2i", 0.1787, 0.8109, 0.9056], ["Cl", "2i", 0.5058, 0.4754, 0.7448]], "relaxed_in": "r²SCAN+rVV10", "starting_structure": "a calculated one from the Alexandria database"}, "ground_state": {"method": "r²SCAN+rVV10", "program": "dft", "energy_above_hull_meV_per_atom": 40, "magnetic_order": "none"}, "notes_on_the_results": {"notes": ["The remaining notes are on the crystal's structure and ground state.", "The crystal's relaxation moved far from the starting structure."]}, "run_times": {"this_property": ["r²SCAN+rVV10 single point with band energies, 5 runs (12 atoms, 30 k-points): from 10 s (bands at 264 k-points) to 23 s (bands at 320 k-points) on 16 vCPUs (Intel Xeon), summing to 83 s.", "r²SCAN+rVV10 single point with band energies (12 atoms, 30 k-points, bands at 2 k-points): 12 s on 4 vCPUs (Intel Xeon).", "BoltzTraP2, band interpolation and Boltzmann transport (12 atoms, 6 bands, 587 irreducible k-points): 7 s on 4 vCPUs (Intel Xeon).", "Together these used 23 vCPU-minutes."]}}